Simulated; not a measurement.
{"formula": "TiNb5", "space_group": "Cmmm", "property": "Bader charges", "method": {"name": "r²SCAN, with Bader's analysis of the density", "program": "our DFT code", "known_error": "In our tests on over 100 crystals, our DFT code's and VASP's mean charges of an element differed by 0.01 e in the median, and by about 0.3 e at most, in perchlorates, where our DFT code's match a calculation with all the electrons."}, "notes": ["Sites are numbered by element in the order of the structure's list, and are given only where an element's atoms differ by 0.05 e or more.", "A Bader charge is not an oxidation state: in a salt it's usually smaller, and in an alloy it also counts how the atoms share the space.", "Our own script averages the atoms' charges, and gives any maximum of the density on a bond between two like atoms of a non-metal or metalloid to those atoms.", "Electrons between the atoms, as in an electride, count as an atom's unless the density has a maximum there."], "caution": "The crystal's structure or ground state is in some doubt; see the notes after the results.", "values": {"mean_charges_e": {"Ti": 0.92, "Nb": -0.18}, "charges_of_unlike_sites_e": {"Nb1": -0.2, "Nb2": -0.22, "Nb3": -0.15}, "mean_basin_volumes_Å3": {"Ti": 12.1, "Nb": 19.0}}, "structure": {"cell": {"a": 4.651, "b": 9.823, "c": 4.691}, "sites": [["Ti", "2a", 0, 0, 0], ["Nb", "2c", 0.5, 0, 0.5], ["Nb", "4i", 0, 0.3279, 0], ["Nb", "4j", 0, 0.1665, 0.5]], "relaxed_in": "r²SCAN", "starting_structure": "a calculated one from the Alexandria database"}, "ground_state": {"method": "r²SCAN", "program": "our DFT code", "energy_above_hull_meV_per_atom": 26, "magnetic_order": "none"}, "notes_on_the_results": {"notes": ["The remaining notes are on the crystal's structure and ground state.", "Another structure of this formula, one from Alexandria in space group Cmmm too but with its atoms arranged differently, lies 5 meV per atom below the crystal."]}, "run_times": {"this_property": ["Our DFT code, r²SCAN single point with Bader charges (6 atoms, 864 k-points): 29 s on 4 vCPUs (Intel Xeon)."]}}